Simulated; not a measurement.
{"formula": "LaCuO2", "space_group": "R-3m", "property": "the optical frequencies, with the atoms that move in each", "method": {"name": "lattice dynamics at Γ, starting from the crystal as relaxed in SCAN", "program": "VASP 6.6.1", "run_in": "SCAN", "as_run": ["VASP calculated the vibrations at Γ from displacements in SCAN, for the relaxed crystal."], "in_general": "The harmonic frequencies at the zone centre of the primitive cell are calculated in the ground state's own method and magnetic order, for a metal or an insulator. They leave out the longitudinal shift, anharmonicity and the rest of the zone, so they can't show that a crystal is stable. Against 15 or more crystals' measurements, r²SCAN's and HSE06's highest frequency was typically 2 or 3% off, more if soft. Our DFT code gives the force constants, or VASP the forces on displaced atoms, from which our own scripts take them. The scripts impose the crystal's symmetry and the acoustic sum rule, and find the modes."}, "notes": ["VASP calculated the vibrations at Γ from displacements in SCAN, for the relaxed crystal."], "values": {"lowest_optical_vibration_at_Γ_in_cm⁻¹": 113, "highest_vibration_at_Γ_without_the_longitudinal_shift_in_cm⁻¹": 658}, "structure": {"cell": {"a": 3.843, "c": 16.832}, "sites": [["La", "3a", 0, 0, 0], ["Cu", "3b", 0, 0, 0.5], ["O", "6c", 0, 0, 0.3937]], "relaxed_in": "SCAN", "starting_structure": "a measured one from the Crystallography Open Database"}, "notes_on_the_results": {"notes": ["Optical vibrations at Γ in cm⁻¹, each with the element that has the largest share of its kinetic energy: 113 (×2, 66% Cu), 192 (42% Cu), 273 (×2, 86% O), 299 (×2, 100% O), 629 (69% O), 658 (100% O). In a polar crystal these are the transverse frequencies.", "Each element's frequency in cm⁻¹, if one of its atoms moved in every primitive cell, all in step, with the other atoms held, as a root mean square over sites and directions: La 108, Cu 234 and O 412. That leaves out the forces between an atom and its own copies, the nearest 3.8 Å away, so an atom that moved alone could be far faster. The root mean square of all the frequencies at Γ, with the three acoustic ones as zero, is 319 cm⁻¹."]}, "run_times": {"this_calculation": ["VASP, SCAN forces in one displaced cell for Γ phonons, 6 runs (4 atoms, 196 k-points): 66 s to 2.2 min each on 16 vCPUs (AMD EPYC), summing to 9.3 min."]}}